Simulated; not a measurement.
{"formula": "CaAu2Zn2Ga", "space_group": "P-3m1", "property": "electric field gradients and quadrupole couplings", "method": {"name": "r²SCAN", "program": "dft", "known_error": "These runs use's own PAW data, which differ from the ground state's."}, "notes": ["The gradients are for atoms at rest. Vzz is the tensor's principal value of largest size. A coupling is the size of eQVzz/h, for the isotope's tabulated quadrupole moment Q (Stone, IAEA, INDC(NDS)-0833, 2021).", "Spin–orbit coupling is left out, which can move the gradients at and beside Au. In our tests it moved some heavy elements' by next to nothing, and Bi's in Bi₂Se₃ by over half."], "caution": "Some of these results are doubtful; see the notes after them.", "values": {"sites": {"Ca": {"Vzz_1e21_V_per_m2": -0.54, "asymmetry": 0.0, "isotope": "43Ca", "quadrupole_coupling_size_MHz": 0.537, "highest_NQR_line_MHz": 0.115}, "Au": {"Vzz_1e21_V_per_m2": 16.7, "asymmetry": 0.0, "Vzz_axis": "along c (towards a neighbouring Zn)", "isotope": "197Au", "quadrupole_coupling_size_MHz": 221, "highest_NQR_line_MHz": 110}, "Zn": {"Vzz_1e21_V_per_m2": 6.25, "asymmetry": 0.0, "isotope": "67Zn", "quadrupole_coupling_size_MHz": 18.4, "highest_NQR_line_MHz": 5.53}, "Ga": {"Vzz_1e21_V_per_m2": 0.31, "asymmetry": 0.0, "isotope": "69Ga", "quadrupole_coupling_size_MHz": 1.26, "highest_NQR_line_MHz": 0.631}}}, "structure": {"cell": {"a": 4.422, "c": 6.759}, "sites": [["Ca", "1a", 0, 0, 0], ["Au", "2d", "1/3", "2/3", 0.2881], ["Zn", "2d", "1/3", "2/3", 0.7034], ["Ga", "1b", 0, 0, 0.5]], "relaxed_in": "r²SCAN", "starting_structure": "a calculated one from the Alexandria database"}, "ground_state": {"method": "r²SCAN", "program": "dft", "energy_above_hull_meV_per_atom": 89, "magnetic_order": "none"}, "notes_on_the_results": {"notes": ["By Löwdin's projections in the DFT code, Au's d orbitals hold 9.69 electrons, and dxy + dx²−y² − (dxz + dyz)/2 − dz² is −0.05, with z along the axis of Vzz. These counts move charge from anions to cations, so they compare only between sites with like neighbours, and to about 0.03 electron. A positive imbalance makes Vzz more positive, but uneven p orbitals, which aren't counted, often outweigh it.", "The gradient at Au is less sure than the known error says. Those of linear gold(I) were 11 to 38% too small, and those of square-planar gold(III) up to 1.9 mm/s off, most of all where the measured one is near zero.", "At Ca, Zn and Ga, a coarser mesh of k-points may change the gradient by up to a quarter, or by 0.04 × 10²¹ V/m² where it is small."]}, "run_times": {"this_property": ["r²SCAN single point with electric field gradients (6 atoms, 3,600 k-points): 66 s on 4 vCPUs (Intel Xeon).", "r²SCAN single point with electric field gradients on a coarser k-mesh as a check (6 atoms, 2,250 k-points): 19 s on 4 vCPUs (Intel Xeon).", "r²SCAN single point (6 atoms, 972 k-points): 20 s on 4 vCPUs (AMD EPYC).", "Together these used 7.0 vCPU-minutes."]}}